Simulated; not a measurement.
{"formula": "LaTiO3", "space_group": "Pm-3m", "property": "relaxed structure and formation energy", "method": {"name": "r²SCAN", "program": "dft", "known_error": "On oxides and halides in our tests, it missed measured formation enthalpies by 0.07 eV per atom and volumes by 1% on average. Its competing phases and elements may have used one too. Put on one zero, their energies agreed within 0.13 meV per atom in nine of ten, but about one magnetic run in fifty ended in another state."}, "notes": ["A learned potential took the relaxation's first steps, and DFT finished it. No distortion of lower symmetry was looked for, except any that an order of spins or orbitals brings, so the crystal may be unstable against one.", "The hull is built from a list of measured and predicted phases of these elements, in the same method. Most of those were relaxed by a learned potential and then loosely by DFT, which in a few left the potential's cell as it was.", "In our tests the cohesive energies of 22 transition metals missed by 0.4 eV per atom on average, and a compound carries its elements' errors in proportion.", "The states at the Fermi level are averaged over about 0.1 eV.", "The formation energy is relative to double hcp La, ω-Ti (lower in r²SCAN than its usual form) and O₂ molecules.", "A real form can lie above another if it is made at high pressure or temperature. DFT can also misrank two forms, as r²SCAN puts rutile above anatase, and hcp Co above bcc."], "structure": {"cell": {"a": 3.933}, "sites": [["La", "1a", 0, 0, 0], ["Ti", "1b", 0.5, 0.5, 0.5], ["O", "3c", 0, 0.5, 0.5]], "relaxed_in": "r²SCAN", "before_relaxation": {"source": "a calculated one from the Materials Project", "space_group": "Pm-3m", "cell": {"a": 3.959}, "sites": [["La", "1a", 0, 0, 0], ["Ti", "1b", 0.5, 0.5, 0.5], ["O", "3c", 0, 0.5, 0.5]]}}, "values": {"formation_energy_eV_per_atom": -3.479, "energy_above_hull_meV_per_atom": 42, "cohesive_energy_eV_per_atom": 6.91, "band_gap_eV": 0.0, "states_at_fermi_level_per_eV_per_atom": 0.41, "unenhanced_sommerfeld_coefficient_mJ_per_K2_per_mol_of_atoms": 0.97, "density_g_per_cm3": 6.41, "volume_Å3_per_atom": 12.17, "magnetic_order": "none", "list_of_orders": [{"order": "parallel spins (0.2 μB on Ti)", "energy_meV_per_magnetic_atom": -6.5}, {"order": "no moments", "energy_meV_per_magnetic_atom": 0}], "dimensions_of_bonding": 3, "is_polar": false, "nearest_neighbours_Å": {"Ti–O": 1.97, "La–O": 2.78}, "neighbours": {"La": "12 O at 2.78 Å [LaO₁₂ cuboctahedron]", "Ti": "6 O at 1.97 Å [TiO₆ octahedron]", "O": "2 Ti at 1.97 Å (180° apart) and 4 La at 2.78 Å"}, "shortest_distances_of_other_pairs_Å": {"La–Ti": 3.41, "La–La": 3.93, "Ti–Ti": 3.93}, "lowest_mixture_of_other_formulas": [{"formula": "La2TiO5", "space_group": "Pnma", "share_of_atoms": 0.8, "formation_energy_eV_per_atom": -3.678, "structure_is_from": "the Materials Project"}, {"formula": "TiO", "space_group": "P-62m", "share_of_atoms": 0.2, "formation_energy_eV_per_atom": -2.804, "structure_is_from": "the Materials Project"}], "energy_above_that_mixture_meV_per_atom": 25}, "measured": ["Measured on LaTiO3 (phase not stated): band gap 0.2 eV (antiferromagnetic insulating state, below 125 K).", "Measured on LaTiO3 (Pnma): band gap 0.1 eV (300 K, optical conductivity).", "Measured: volume 12.05 Å³/atom (diffraction)."], "notes_on_the_results": {"notes": ["In r²SCAN+U the crystal comes out ferromagnetic instead.", "The crystal lies 42 meV per atom above another structure of this formula, a measured one (COD 1532652) in space group Pnma. That structure has a formation energy of −3.521 eV per atom and 12.4 Å³ per atom, and is listed with 20 atoms in its primitive cell. On its own mesh of k-points, that structure's gap is zero in r²SCAN (a full calculation may find another magnetic order, and a gap that differs by about 1 eV).", "The relaxed crystal is itself among the listed phases, one from the Materials Project, and the Materials Project or the COD lists a sample in its space group.", "This is the lowest state found from five collinear starts. The list's distances and energies, per Ti, are from rougher runs with fewer k-points, on the structure relaxed from parallel spins. With the two compared states relaxed and with the full k-points, none of them keeps its moments."]}, "run_times": {"relaxation_and_ground_state": ["r²SCAN single point, 12 runs: from 5 s (5 atoms, 500 k-points, light settings) to 11 s (10 atoms, 216 k-points, spin-polarised, light settings) on 4 vCPUs (AMD EPYC), summing to 84 s.", "r²SCAN relaxation (5 atoms, 686 k-points, 4 steps): 8 s on 4 vCPUs (AMD EPYC).", "r²SCAN single point with band energies (5 atoms, 686 k-points, bands at 140 k-points): 6 s on 4 vCPUs (AMD EPYC).", "Together these used 6.5 vCPU-minutes."]}}